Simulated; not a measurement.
{"formula": "NaCaCuF6", "space_group": "P-31c", "property": "Bader charges", "method": {"name": "r²SCAN, with Bader's analysis of the density", "program": "our DFT code", "known_error": "In our tests on over 100 crystals, our DFT code's and VASP's mean charges of an element differed by 0.01 e in the median, and by about 0.3 e at most, in perchlorates, where our DFT code's match a calculation with all the electrons."}, "notes": ["A Bader charge is not an oxidation state: in a salt it's usually smaller, and in an alloy it also counts how the atoms share the space.", "Our own script averages the atoms' charges, and gives any maximum of the density on a bond between two like atoms of a non-metal or metalloid to those atoms.", "The remaining notes are on the crystal's structure and ground state.", "r²SCAN can choose the wrong magnetic order, or give one to a crystal that really has none."], "caution": "The crystal's structure or ground state is in some doubt; see the notes after the results.", "values": {"mean_charges_e": {"Na": 0.92, "Ca": 1.69, "Cu": 1.75, "F": -0.73}, "mean_basin_volumes_Å3": {"Na": 8.6, "Ca": 12.2, "Cu": 7.0, "F": 15.5}}, "structure": {"cell": {"a": 5.546, "c": 9.048}, "sites": [["Na", "2b", 0, 0, 0], ["Ca", "2c", "1/3", "2/3", 0.25], ["Cu", "2d", "2/3", "1/3", 0.25], ["F", "12i", 0.0496, 0.3817, 0.634]], "relaxed_in": "r²SCAN", "starting_structure": "a calculated one from the Alexandria database"}, "ground_state": {"method": "r²SCAN", "program": "our DFT code", "energy_above_hull_meV_per_atom": 33, "magnetic_order": "ferromagnetic", "kind_of_order_is_decided_in_this_method": false}, "notes_on_the_results": {"notes": ["The remaining notes are on the crystal's structure and ground state.", "The magnetic order is undecided, since the lowest states are too close to rank with confidence.", "The gap depends on the order: in r²SCAN and on the same k-points, another state, with opposed spins and no net moment, has a gap that is 0.06 eV wider.", "Without a U, the gap in r²SCAN of a compound with moments on an open d shell can be several times too narrow."]}, "run_times": {"this_property": ["Our DFT code, r²SCAN single point with Bader charges (18 atoms, 196 k-points, spin-polarised): 13 s on 16 vCPUs (AMD EPYC)."]}}